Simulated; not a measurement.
{"material": "amorphous Y₀.₉Ga₀.₁O₁.₅ on monolayer MoS₂", "family": "amorphous insulators on monolayer channels", "design": {"channel": "MoS2", "host": "Y", "guest": "Ga", "share": 0.1, "nitrogen": 0}, "what": "one periodic stack of amorphous Y₀.₉Ga₀.₁O₁.₅ and monolayer MoS₂, with two interfaces", "formula": "Ga4Mo12Y40H8O70S24", "method": "A stack is periodic, with one perfect trigonal prismatic sheet of 12 formula units between the two faces of a film of the insulator. The film was melted and quenched alone by the learned potential PET-MAD, with every mass set to 25 u, and four hydrogens on each face, which extra anions balance (two H₂O in an oxide). Restraints kept it within 21 Å, the anions apart, and each hydrogen on an anion near its face. That potential, with D3's dispersion, laid the sheet on the film and set the stack's height. Then r²SCAN+rVV10 relaxed its atoms for up to about eight steps at Γ, and r²SCAN at one other k-point lined up the sheet and the film's middle by the potentials at their atoms. The insulator's edges are medians over 6 cells of the glass alone, which PET-MAD quenched and r²SCAN relaxed. They are from PBE0 with 1/ε∞ of exact exchange, in one snapshot of PET-MAD's zero-point and 300 K vibrations. The sheet is cut from the 2H crystal, as r²SCAN+rVV10 relaxes that. Its edges are the free sheet's in HSE06, each moved as spin–orbit coupling moves r²SCAN's. The code is our DFT code, but for the crystal, the spin–orbit shifts and the glass's ε∞, which are VASP's.", "check_against_measurements": {"summary": "This method failed its check, against 20 barriers for holes by photoemission on MoS₂ and WS₂ of one or more layers. A change of insulator was 1.31 eV off (root mean square), where 0.5 was allowed and predicting no change gives 1.28. The values were 1.0 eV off, and the worst, one each of TiO₂ and ZnO, 2.5 eV. Three changes of channel on silica were 0.95 eV off, against 0.57. Six conduction edges by internal photoemission were from 0.4 eV too low to 1.4 eV too high. These figures are from before hydrogen was tethered to the anions in the melt. The channel's gap, which the barrier for electrons subtracts, is unchecked, as are the density, the permittivity and the bonds.", "properties": {}}, "caveats": ["The barriers rest on the dipoles of the film's faces, which the potential and the assumed amount of hydrogen set, and the standard errors leave that out. The potential feels no long-range field, and nothing keeps a film unpolarised. So a stack's barriers are for the film's middle, between faces whose own can differ by 2 eV. An insulator that is grown on a sheet may meet it quite differently, and its screening of the sheet's gap isn't included.", "A stack has a gap if r²SCAN gives it over 0.3 eV at its one k-point. The others are averaged in, and the mean is unsound if they are the majority.", "By our own rule, a cell is partly crystallised if its cations' strongest Bragg peak is over half a perfect crystal's. Glassy ones have 0.15 to 0.4 of it, and some lie between.", "The hybrid's gaps of these glasses can miss those of real films by about 2 eV either way. Silica's is 9.9 eV against a measured 8.9 (Afanas'ev and Stesmans, 2000).", "The quick quench leaves defects in some films, such as molecules of water, or silicon with under four anions."], "this_stack": {"electron_barrier_ev": 3.587, "hole_barrier_ev": 0.004, "r2scan_gap_at_one_k_point_ev": 0.972}, "mean_of_all_stacks": {"electron_barrier_ev": 3.301, "hole_barrier_ev": 0.289, "percent_with_a_gap": 100.0}, "partly_crystallised": false, "strongest_bragg_peak_of_the_cations": 0.402, "closest_pair_across_without_hydrogen": {"atoms": "S–O", "angstrom": 2.83}, "hydrogens_on_no_anion": 0, "oxygens_with_two_or_more_hydrogens": 0, "quench_ps": 14.7, "structure_from_learned_potential": {"lattice_angstrom": [[11.0, 0.0, 0.0], [-5.5, 9.526, 0.0], [0.0, 0.0, 25.303]], "sites_fractional": [["Mo", 0.156, 0.6635, 0.0666], ["S", 0.8218, 0.3272, 0.0074], ["S", 0.8251, 0.3319, 0.1298], ["Mo", 0.3236, 0.9958, 0.0658], ["S", 0.9885, 0.6588, 0.0038], ["S", 0.9893, 0.6661, 0.1264], ["Mo", 0.1571, 0.1634, 0.0644], ["S", 0.8197, 0.8291, 0.0043], ["S", 0.8257, 0.8288, 0.1278], ["Mo", 0.3244, 0.4959, 0.0673], ["S", 0.9864, 0.1634, 0.0056], ["S", 0.9932, 0.1612, 0.1275], ["Mo", 0.49, 0.8292, 0.0687], ["S", 0.1562, 0.495, 0.0061], ["S", 0.1577, 0.498, 0.1285], ["Mo", 0.4907, 0.3298, 0.0671], ["S", 0.1575, 0.9958, 0.0029], ["S", 0.1517, 0.9934, 0.1235], ["Mo", 0.6571, 0.6625, 0.0671], ["S", 0.3264, 0.3323, 0.0047], ["S", 0.3222, 0.327, 0.1275], ["Mo", 0.823, 0.9946, 0.0675], ["S", 0.4901, 0.6642, 0.0062], ["S", 0.4904, 0.6616, 0.1292], ["Mo", 0.6565, 0.1627, 0.0694], ["S", 0.3256, 0.829, 0.0055], ["S", 0.3216, 0.8309, 0.1287], ["Mo", 0.8226, 0.4961, 0.067], ["S", 0.4933, 0.1641, 0.0061], ["S", 0.4866, 0.1616, 0.129], ["Mo", 0.9868, 0.827, 0.0638], ["S", 0.6565, 0.4953, 0.0056], ["S", 0.6565, 0.4959, 0.1286], ["Mo", 0.9897, 0.329, 0.068], ["S", 0.6551, 0.9974, 0.0085], ["S", 0.6583, 0.9957, 0.1305], ["O", 0.5732, 0.4323, 0.3403], ["Ga", 0.4447, 0.6496, 0.7727], ["Y", 0.3165, 0.1048, 0.701], ["Y", 0.6994, 0.0338, 0.4159], ["O", 0.0929, 0.4846, 0.3292], ["O", 0.1671, 0.0627, 0.7651], ["O", 0.323, 0.4202, 0.5797], ["Y", 0.1324, 0.2048, 0.6079], ["O", 0.6504, 0.2223, 0.2572], ["O", 0.5795, 0.6499, 0.7275], ["O", 0.9678, 0.6169, 0.5116], ["Y", 0.0883, 0.431, 0.2474], ["O", 0.9824, 0.5636, 0.7456], ["Y", 0.6534, 0.2786, 0.3458], ["O", 0.9117, 0.1138, 0.5932], ["O", 0.4873, 0.0577, 0.6911], ["O", 0.6499, 0.5275, 0.5169], ["Ga", 0.4457, 0.7932, 0.3208], ["Y", 0.1946, 0.6948, 0.4914], ["O", 0.8014, 0.1905, 0.3501], ["O", 0.2451, 0.0472, 0.2344], ["O", 0.2794, 0.9059, 0.8392], ["O", 0.9748, 0.4099, 0.5828], ["Y", 0.1852, 0.7577, 0.7755], ["O", 0.1961, 0.5761, 0.6703], ["Y", 0.8716, 0.0132, 0.5154], ["O", 0.1153, 0.2774, 0.6854], ["O", 0.5449, 0.9732, 0.5835], ["Y", 0.517, 0.6913, 0.4253], ["O", 0.5606, 0.1459, 0.4238], ["O", 0.482, 0.7122, 0.6371], ["O", 0.7626, 0.1528, 0.4997], ["Y", 0.6856, 0.1206, 0.7335], ["O", 0.1201, 0.5504, 0.8213], ["O", 0.959, 0.7381, 0.832], ["O", 0.6728, 0.9549, 0.8999], ["O", 0.6819, 0.5632, 0.631], ["Y", 0.7933, 0.512, 0.696], ["O", 0.1138, 0.0132, 0.6465], ["Y", 0.3613, 0.4897, 0.6697], ["O", 0.6821, 0.6385, 0.4161], ["Y", 0.0786, 0.6762, 0.3293], ["O", 0.7434, 0.8184, 0.575], ["O", 0.1899, 0.0302, 0.4094], ["Y", 0.7774, 0.0146, 0.2796], ["O", 0.1184, 0.1737, 0.5199], ["O", 0.2928, 0.8252, 0.3091], ["O", 0.3229, 0.9297, 0.4865], ["O", 0.2069, 0.858, 0.6976], ["Y", 0.361, 0.4072, 0.3348], ["O", 0.8911, 0.9549, 0.8079], ["O", 0.2967, 0.4825, 0.7543], ["O", 0.7591, 0.9952, 0.6942], ["Y", 0.1242, 0.1604, 0.2543], ["Y", 0.8534, 0.1189, 0.8509], ["O", 0.3973, 0.7906, 0.7616], ["O", 0.1376, 0.2243, 0.3434], ["O", 0.5476, 0.9151, 0.2683], ["Ga", 0.0408, 0.8295, 0.6697], ["O", 0.1277, 0.7293, 0.4128], ["O", 0.8708, 0.3331, 0.8779], ["Y", 0.873, 0.3866, 0.5022], ["O", 0.7834, 0.437, 0.4254], ["Y", 0.3805, 0.8388, 0.6539], ["Y", 0.2485, 0.4021, 0.4971], ["O", 0.3801, 0.4383, 0.4257], ["Y", 0.0146, 0.3085, 0.3851], ["O", 0.6482, 0.8693, 0.4787], ["Y", 0.7089, 0.6854, 0.3269], ["O", 0.6446, 0.0777, 0.8152], ["Y", 0.3454, 0.9656, 0.3931], ["O", 0.3903, 0.2952, 0.6561], ["O", 0.9218, 0.2147, 0.7719], ["O", 0.2627, 0.3917, 0.2561], ["O", 0.9933, 0.575, 0.2481], ["O", 0.9573, 0.9814, 0.2877], ["O", 0.3673, 0.6413, 0.4927], ["O", 0.9282, 0.1001, 0.4284], ["O", 0.4766, 0.8586, 0.3905], ["Ga", 0.0908, 0.5814, 0.6136], ["Y", 0.5234, 0.3766, 0.5813], ["Y", 0.5342, 0.1022, 0.5144], ["O", 0.9712, 0.6629, 0.6312], ["Y", 0.7792, 0.1984, 0.6101], ["Y", 0.0758, 0.42, 0.7359], ["Y", 0.7003, 0.7871, 0.6611], ["O", 0.0551, 0.1211, 0.8863], ["O", 0.4634, 0.6378, 0.3346], ["Y", 0.9941, 0.9925, 0.3718], ["O", 0.0759, 0.4294, 0.4633], ["Y", 0.1919, 0.0341, 0.4916], ["O", 0.7387, 0.891, 0.358], ["Y", 0.9785, 0.0686, 0.7296], ["Y", 0.8981, 0.6767, 0.4366], ["O", 0.7937, 0.3131, 0.6852], ["Y", 0.485, 0.8911, 0.8445], ["Y", 0.433, 0.0297, 0.2556], ["O", 0.8843, 0.7976, 0.7099], ["O", 0.4173, 0.2307, 0.5099], ["O", 0.7017, 0.78, 0.2492], ["O", 0.44, 0.1189, 0.3281], ["Y", 0.5265, 0.7778, 0.5524], ["Y", 0.0975, 0.9681, 0.8407], ["O", 0.5552, 0.7245, 0.8309], ["O", 0.7239, 0.5095, 0.779], ["O", 0.2422, 0.7324, 0.58], ["Y", 0.8896, 0.5157, 0.8257], ["O", 0.6695, 0.2915, 0.5646], ["Y", 0.567, 0.4089, 0.4442], ["O", 0.9553, 0.2128, 0.2417], ["O", 0.9246, 0.7456, 0.3518], ["O", 0.9581, 0.8631, 0.4954], ["Y", 0.7516, 0.7251, 0.7921], ["Y", 0.8319, 0.6788, 0.5612], ["H", 0.7187, 0.271, 0.2309], ["H", 0.6127, 0.7421, 0.2314], ["H", 0.9659, 0.6107, 0.2185], ["H", 0.1899, 0.9834, 0.2065], ["H", 0.6768, 0.8778, 0.916], ["H", 0.1083, 0.1788, 0.9156], ["H", 0.158, 0.5237, 0.8502], ["H", 0.8374, 0.3251, 0.9137]]}, "structure_after_r2scan": {"lattice_angstrom": [[11.0, 0.0, 0.0], [-5.5, 9.526, 0.0], [0.0, 0.0, 25.303]], "sites_fractional": [["Mo", 0.0834, 0.6105, 0.0652], ["S", 0.7497, 0.2752, 0.0034], ["S", 0.7513, 0.2773, 0.1266], ["Mo", 0.2499, 0.9433, 0.0653], ["S", 0.917, 0.6087, 0.0025], ["S", 0.9153, 0.6111, 0.1257], ["Mo", 0.0821, 0.1092, 0.0645], ["S", 0.7478, 0.7758, 0.0022], ["S", 0.751, 0.777, 0.1258], ["Mo", 0.2505, 0.4431, 0.0663], ["S", 0.9157, 0.1096, 0.0027], ["S", 0.9148, 0.1074, 0.1262], ["Mo", 0.4156, 0.7763, 0.0664], ["S", 0.0849, 0.4435, 0.0039], ["S", 0.0826, 0.4432, 0.1271], ["Mo", 0.4172, 0.2765, 0.0659], ["S", 0.0845, 0.944, 0.0024], ["S", 0.0801, 0.9411, 0.1257], ["Mo", 0.5832, 0.6098, 0.0651], ["S", 0.2512, 0.2778, 0.0042], ["S", 0.2482, 0.2737, 0.1275], ["Mo", 0.7489, 0.9426, 0.0643], ["S", 0.4155, 0.6099, 0.0042], ["S", 0.4179, 0.61, 0.1279], ["Mo", 0.5835, 0.1094, 0.0654], ["S", 0.2505, 0.7768, 0.0038], ["S", 0.2488, 0.7772, 0.1278], ["Mo", 0.7498, 0.443, 0.0647], ["S", 0.417, 0.1103, 0.0038], ["S", 0.4181, 0.1093, 0.1272], ["Mo", 0.9156, 0.7764, 0.0634], ["S", 0.5823, 0.4424, 0.0035], ["S", 0.5847, 0.444, 0.1272], ["Mo", 0.9168, 0.2755, 0.065], ["S", 0.5794, 0.9413, 0.0043], ["S", 0.5842, 0.9434, 0.1276], ["O", 0.5956, 0.4485, 0.3403], ["Ga", 0.4705, 0.6701, 0.7738], ["Y", 0.3417, 0.1226, 0.7017], ["Y", 0.7196, 0.0497, 0.4164], ["O", 0.1119, 0.4959, 0.3296], ["O", 0.1905, 0.077, 0.7655], ["O", 0.3443, 0.4353, 0.5806], ["Y", 0.1529, 0.2221, 0.6085], ["O", 0.6558, 0.2375, 0.2557], ["O", 0.6056, 0.6706, 0.7289], ["O", 0.9902, 0.6333, 0.5116], ["Y", 0.114, 0.444, 0.2489], ["O", 0.0071, 0.5832, 0.7462], ["Y", 0.6693, 0.2903, 0.3465], ["O", 0.9327, 0.1318, 0.5935], ["O", 0.5113, 0.0737, 0.6923], ["O", 0.6725, 0.5437, 0.517], ["Ga", 0.4684, 0.8096, 0.3219], ["Y", 0.2176, 0.7102, 0.4922], ["O", 0.8209, 0.2042, 0.3482], ["O", 0.2456, 0.038, 0.2297], ["O", 0.3039, 0.9234, 0.841], ["O", 0.9982, 0.428, 0.5837], ["Y", 0.2074, 0.7766, 0.7762], ["O", 0.2201, 0.5953, 0.6714], ["Y", 0.8921, 0.0293, 0.5163], ["O", 0.1409, 0.2956, 0.6866], ["O", 0.567, 0.9898, 0.5837], ["Y", 0.5397, 0.7072, 0.4262], ["O", 0.58, 0.1606, 0.4228], ["O", 0.5059, 0.729, 0.6382], ["O", 0.7832, 0.1688, 0.4983], ["Y", 0.7106, 0.1385, 0.7343], ["O", 0.1424, 0.568, 0.8219], ["O", 0.9859, 0.7564, 0.8318], ["O", 0.6984, 0.9753, 0.9026], ["O", 0.7042, 0.5799, 0.6312], ["Y", 0.8178, 0.5314, 0.6964], ["O", 0.1349, 0.0318, 0.6485], ["Y", 0.3852, 0.5058, 0.6707], ["O", 0.7047, 0.6544, 0.4159], ["Y", 0.0997, 0.6882, 0.3305], ["O", 0.766, 0.8351, 0.575], ["O", 0.2088, 0.0443, 0.4108], ["Y", 0.7996, 0.029, 0.2818], ["O", 0.1396, 0.1886, 0.5206], ["O", 0.3132, 0.84, 0.31], ["O", 0.3444, 0.9452, 0.4866], ["O", 0.2309, 0.8761, 0.698], ["Y", 0.384, 0.4225, 0.3361], ["O", 0.9159, 0.9729, 0.8092], ["O", 0.322, 0.5027, 0.7555], ["O", 0.7846, 0.0141, 0.6948], ["Y", 0.1479, 0.1725, 0.256], ["Y", 0.879, 0.1372, 0.8508], ["O", 0.4218, 0.8108, 0.7633], ["O", 0.1578, 0.2389, 0.3433], ["O", 0.5683, 0.9334, 0.269], ["Ga", 0.0643, 0.8473, 0.6706], ["O", 0.1512, 0.7454, 0.4129], ["O", 0.8893, 0.3494, 0.8793], ["Y", 0.8958, 0.4027, 0.5034], ["O", 0.8049, 0.4509, 0.4253], ["Y", 0.4046, 0.8554, 0.6549], ["Y", 0.2715, 0.4165, 0.4977], ["O", 0.4028, 0.4529, 0.4256], ["Y", 0.0342, 0.3221, 0.3866], ["O", 0.6679, 0.8857, 0.4792], ["Y", 0.7306, 0.6988, 0.3277], ["O", 0.6712, 0.0994, 0.8164], ["Y", 0.3639, 0.9792, 0.3946], ["O", 0.4154, 0.3125, 0.6568], ["O", 0.9465, 0.2327, 0.7725], ["O", 0.2868, 0.4045, 0.2553], ["O", 0.0394, 0.6035, 0.244], ["O", 0.979, 0.9938, 0.2885], ["O", 0.389, 0.655, 0.4932], ["O", 0.9488, 0.1157, 0.428], ["O", 0.4973, 0.8738, 0.3913], ["Ga", 0.1147, 0.5994, 0.6146], ["Y", 0.5454, 0.3926, 0.5818], ["Y", 0.5569, 0.118, 0.5147], ["O", 0.9952, 0.6815, 0.6315], ["Y", 0.8001, 0.2157, 0.6116], ["Y", 0.1014, 0.4392, 0.7368], ["Y", 0.7248, 0.8056, 0.6613], ["O", 0.0803, 0.1406, 0.888], ["O", 0.4848, 0.6527, 0.3345], ["Y", 0.0148, 0.0063, 0.3733], ["O", 0.0976, 0.4427, 0.464], ["Y", 0.2131, 0.0494, 0.4931], ["O", 0.7591, 0.9055, 0.3583], ["Y", 0.0036, 0.0868, 0.7299], ["Y", 0.9202, 0.6912, 0.4369], ["O", 0.8166, 0.3317, 0.6864], ["Y", 0.5089, 0.9128, 0.8443], ["Y", 0.4437, 0.0392, 0.2576], ["O", 0.9076, 0.8139, 0.7107], ["O", 0.4401, 0.2471, 0.5098], ["O", 0.7203, 0.7966, 0.2495], ["O", 0.451, 0.1346, 0.3281], ["Y", 0.5469, 0.7928, 0.5534], ["Y", 0.1212, 0.9858, 0.841], ["O", 0.5815, 0.7465, 0.8325], ["O", 0.7481, 0.5278, 0.7794], ["O", 0.2662, 0.7488, 0.5803], ["Y", 0.913, 0.5328, 0.8255], ["O", 0.6926, 0.3077, 0.5645], ["Y", 0.5895, 0.4238, 0.4452], ["O", 0.981, 0.2247, 0.2385], ["O", 0.9461, 0.7575, 0.3511], ["O", 0.9792, 0.879, 0.4949], ["Y", 0.7762, 0.7435, 0.7924], ["Y", 0.8539, 0.695, 0.5615], ["H", 0.7342, 0.2695, 0.232], ["H", 0.6269, 0.7633, 0.2361], ["H", 0.9977, 0.6297, 0.2162], ["H", 0.1624, 0.9462, 0.2283], ["H", 0.6971, 0.8876, 0.9078], ["H", 0.1452, 0.213, 0.9113], ["H", 0.1847, 0.5444, 0.8503], ["H", 0.8161, 0.3166, 0.9057]]}, "definitions": "The barrier for holes is the channel's valence edge less the insulator's, and that for electrons is the insulator's conduction edge less the channel's. By our own rule, the glass's valence edge passes over one filled level for every 20 anions, which in oxides usually puts it 0.2 to 0.7 eV under the highest, and with nitrogen can put it further. Its conduction edge passes over up to as many empty levels that are spread over fewer than ten atoms.", "run_times": ["r²SCAN and HSE06 on the channel in our DFT code, 2 runs (3 to 12 atoms): 8 to 30 s each on 16 vCPUs (AMD EPYC, Intel Xeon).", "melt, quench and vibrations of the glass with PET-MAD, 6 runs (100 atoms): 735 to 2,559 s each on 4 vCPUs (AMD EPYC, Intel Xeon).", "r²SCAN relaxation of the glass in our DFT code, 6 runs (100 atoms): 115 to 402 s each on 16 vCPUs (AMD EPYC, Intel Xeon).", "levels of the glass in our DFT code, once with HSE06 and twice with dielectric-dependent PBE0, 6 runs (100 atoms): 218 to 368 s each on 16 vCPUs (AMD EPYC).", "melt and quench of the film with PET-MAD, 16 runs (122 atoms): 1,410 to 2,651 s each on 4 vCPUs (AMD EPYC).", "relaxation of the sheet on the film with PET-MAD and D3, 16 runs (158 atoms): 392 to 1,080 s each on 4 vCPUs (AMD EPYC).", "r²SCAN+rVV10 relaxation of the stack in our DFT code, 16 runs (158 atoms): 68 to 136 s each on 16 vCPUs (AMD EPYC, Intel Xeon)."]}